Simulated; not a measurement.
{"formula": "BaMoO4", "space_group": "I4_1/a", "property": "point defect", "of": {"defect": "V on Mo's site"}, "method": {"name": "r²SCAN supercell at one k-point, searched from several starting structures in PBEsol, relaxed in VASP, given its energies by single points in our DFT code, corrected for its size, and set against HSE06's band edges", "program": "VASP 6.6.1 for the supercells' structures, with our DFT code for their energies, our DFT code for the band edges and the permittivity, and pydefect 0.10.1 for the correction", "known_error": "Twenty-nine levels of Ti to Cu, nearly all in tetrahedral semiconductors, were 0.2 eV from measured ones on average, but both in gaps of over 3.5 eV were 0.8 too high, and localised holes were up to 0.8 eV too deep; formation energies were 0.5 eV off for Schottky and Frenkel pairs, nearly all in halides, and a like calculation of neutral oxygen vacancies was 0.8 eV off. All those tests but the oxygen vacancies' had VASP's energies for the supercells, and not our DFT code's. The cells weren't relaxed again in our DFT code, which would usually change the energies only slightly. A capture's relaxation and emission peak are more sensitive to that."}, "notes": ["Charges from +3 to −1 were calculated, in a supercell of 60 atoms whose images lie 10.9 Å apart. There, at one mean-value k-point, away from Γ, VASP relaxed 21 defect structures with PBEsol, and then, with r²SCAN, the best at each charge that the defect held. A relaxation stops, often at its first step in the second functional, once it is predicted to gain under 4 meV more in the first or 8 meV in the second, and that gain is counted. One that runs out of steps may have up to 50 meV left. The size correction (after Kumagai and Oba) uses a static permittivity of 8.0 to 10.2 by axis.", "Where V has a partly filled d or f shell, its levels are less sure, since r²SCAN misplaces such a shell.", "The remaining notes are on the crystal's structure and ground state.", "In a wide-gap oxide of Ti, V, Nb, Ta, Mo or W, the gap in r²SCAN is typically 0 to 15% below the measured edge of absorption, by our tests."], "caution": "Some of these results are doubtful; see the notes after them.", "values": {"host_band_gap_eV": 5.58, "stable_charges": [2, 1, 0, -1], "transition_levels": [{"charges": "+2/+1", "above_valence_band_eV": 1.02, "below_conduction_band_eV": 4.57}, {"charges": "+1/0", "above_valence_band_eV": null, "below_conduction_band_eV": null}, {"charges": "0/-1", "above_valence_band_eV": 1.95, "below_conduction_band_eV": 3.63, "kind": "hole localised at the defect"}], "formation_energy_with_fermi_level_at_valence_band_top_eV": {"+2": -0.93, "+1": 0.09, "0": 1.63, "-1": 3.58}, "formation_energy_with_fermi_level_in_mid_gap_eV": 0.79, "growth_for_these_energies": {"favours_the_defect": "most", "chemical_potentials_from_elements_at_0_K_eV": {"V": -6.07, "Mo": -5.31}, "in_equilibrium_with": ["O₂ gas at 1000 K and 1 bar", "solid Ba₂V₂O₇ from the Materials Project"]}, "unpaired_electrons": {"+2": 1, "+1": 0, "0": 1, "-1": 0}, "capture_of_a_carrier": {"charge_before": 0, "captures": "electron", "zero_phonon_line_eV": 3.63, "relaxation_energy_eV": 0.98, "mean_phonon_energy_meV": 59, "huang_rhys_factor": 16.5, "classical_barrier_to_nonradiative_capture_eV": 1.79, "emission_peak_if_radiative_eV": 2.65, "emission_width_at_300_K_eV": 0.63}}, "structure": {"origin_choice": 2, "cell": {"a": 5.616, "c": 12.758}, "sites": [["Ba", "4a", 0, 0.25, 0.125], ["Mo", "4b", 0, 0.25, 0.625], ["O", "16f", 0.1208, 0.0177, 0.7025]], "relaxed_in": "r²SCAN", "starting_structure": "a measured one from the Crystallography Open Database"}, "ground_state": {"method": "r²SCAN", "program": "our DFT code", "energy_above_hull_meV_per_atom": 0, "magnetic_order": "none"}, "notes_on_the_results": {"notes": ["Aligned by the mean electrostatic potential, HSE06's valence-band top lies 0.71 eV below r²SCAN's, and its conduction-band bottom 0.38 eV above r²SCAN's, whose gap is 4.49 eV with the supercell's settings. Unless it is said below, a deep level stays put while those edges move, so its depth changes by that edge's shift.", "The formation energies and levels are from single points in our DFT code with r²SCAN, at the same k-point, on the structures that VASP relaxed: the perfect cell's and the defect's at charges of +3, +2, +1, 0 and −1, and also as the trapped hole distorts it. The elements' energies are our DFT code's too, as the chemical potentials are. The structures, the spins, the orbitals that decide which states count and the relaxation that follows a capture are VASP's. So are r²SCAN's own gap and band edges above, and the energy by which the perfect crystal traps a carrier, which therefore compares only roughly with the energies here.", "The level (+1/0) isn't settled, since if the localised hole comes out too deep, it comes out too near the valence band. The crossing (+1/−1) doesn't depend on that, and lies 1.75 eV above the valence-band top. At the level (0/−1) the hole is localised on a pair of O that were 2.81 Å apart. Its energy is taken from the orbital that it empties, in the distorted cell with that orbital filled, since r²SCAN would spread it out, and moves with the valence-band top from r²SCAN to HSE06.", "At a charge of −1, it has 4 O at 1.73 Å, where Mo had 4 O at 1.77 Å. At a charge of +1, it has 5 O at 1.66 to 1.96 Å, where Mo had 4 O at 1.77 Å, and lies 0.9 Å off the site, and one O atom has moved 1.4 Å off its site. At a charge of +2, with one unpaired electron and 83% of the atoms' spin on two O, it has 5 O at 1.63 to 1.97 Å, where Mo had 4 O at 1.77 Å, and lies 1.0 Å off the site, and one O atom has moved 1.5 Å off its site. At a charge of 0 the defect has the localised hole. It is shared by two O, which close from 2.81 to 2.64 Å and hold 55% and 31% of its orbital.", "At a charge of 0 the defect can capture an electron from the conduction-band bottom, which frees 3.63 eV. The atoms then move, by 4.1 amu^½ Å in mass-weighted distance, and give 0.98 eV to phonons, so the emission peaks at 2.65 eV. Of that relaxation, 0.43 eV is the correction for the cell's size, mostly for the ions' polarisation beyond it. The motion and its forces are only those within the cell. By the forces that set off that motion, the phonons' mean energy is 59 meV, and so the Huang–Rhys factor is 17. That makes the band 0.57 eV wide at half its height in the cold, and 0.63 eV at 300 K. The two states' parabolas cross 1.8 eV up, which is the classical barrier to capture without light. Any error in HSE06's gap passes into these energies. Stiff modes rule the phonons' mean energy, so the Huang–Rhys factor is a lower bound. This isn't the light of a transition within V's own d or f shells, which wasn't calculated. The electron is taken from its band's edge, though by this method it first traps itself in this crystal, by 0.88 eV, which would lower the zero-phonon line by as much. In our tests in GaN, this method's emission peaks were 0.15 to 0.9 eV too low.", "By this method a hole also traps itself in the perfect crystal, by 0.67 eV, so no more than the rest of its depth binds it to the defect.", "These numbers aren't settled, and are only for information. Counted from the valence-band top, the runs put the level (+1/0) at 1.54 eV.", "O₂ is taken as no richer than at 1000 K and 1 bar, and all else is at 0 K. With the Fermi level less than 0.46 eV above the valence-band top, or less than 2.00 eV below the conduction-band bottom, its energy is below zero, so it would form until it had pushed the Fermi level back.", "The charge 0 is stable by only 0.21 eV, which is within this method's error, so it may not be stable at all. This V has no valence electron left to give once the defect's charge is −1, so at +1 the further holes are on the host's atoms, some of which may have formed a new bond. Only the nearest neighbours are listed, so longer bonds may be left out. In such a compound of Mo, HSE06's gap may be too wide as well as too narrow, and the levels' depths err with it. The edges' error also passes into the formation energies of charged states, and of those with a shallow or localised carrier.", "The remaining notes are on the crystal's structure and ground state.", "Learned potentials relaxed some other structures of this formula and put them higher, and DFT didn't calculate them, so one may still be lower."]}, "run_times": {"this_property": ["Our DFT code, r²SCAN single point, 8 runs: from 4 s (12 atoms, 4×4×4 k-mesh) to 2.1 min (60 atoms, 1 k-point, spin-polarised) on 4 vCPUs, summing to 7.7 min.", "Our DFT code, HSE06 single point with band energies (12 atoms, 32 k-points, bands at 1 k-point): 16 s on 16 vCPUs (AMD EPYC).", "Our DFT code, r²SCAN single point with band energies, 2 runs (12 atoms, 5×5×5 k-mesh): 7 s (bands at 4 k-points) and 16 s (bands at 15 k-points) on 4 vCPUs (Intel Xeon).", "Our DFT code, r²SCAN DFPT Γ-point phonons, permittivity and Born charges with their ground state (12 atoms, 4×4×4 k-mesh, 4×4×4 k-mesh for the density and further k-points of its own for the field's response): 12 s on 16 vCPUs (AMD EPYC).", "pydefect, finite-size charge corrections, 29 runs: 1 to 4 s each on 4 vCPUs, summing to 67 s.", "Its runs, timed or not, include those on the perfect crystal, and any on an element, but not those behind its hull of competing phases."]}}